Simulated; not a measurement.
{"formula": "Gd2Zn6Ge3", "space_group": "P-62m", "property": "Bader charges", "method": {"name": "r²SCAN, with Bader's analysis of the density", "program": "our DFT code", "known_error": "In our tests on over 100 crystals, our DFT code's and VASP's mean charges of an element differed by 0.01 e in the median, and by about 0.3 e at most, in perchlorates, where our DFT code's match a calculation with all the electrons."}, "notes": ["Sites are numbered by element in the order of the structure's list, and are given only where an element's atoms differ by 0.05 e or more.", "A Bader charge is not an oxidation state: in a salt it's usually smaller, and in an alloy it also counts how the atoms share the space.", "Our own script averages the atoms' charges, and gives any maximum of the density on a bond between two like atoms of a non-metal or metalloid to those atoms.", "Electrons between the atoms, as in an electride, count as an atom's unless the density has a maximum there.", "The remaining notes are on the crystal's structure and ground state.", "r²SCAN can choose the wrong magnetic order in a metal."], "structure": {"cell": {"a": 7.545, "c": 4.013}, "sites": [["Gd", "2c", "1/3", "2/3", 0], ["Zn", "3f", 0.1898, 0, 0], ["Zn", "3g", 0.7134, 0, 0.5], ["Ge", "3g", 0.3853, 0, 0.5]], "relaxed_in": "r²SCAN", "starting_structure": "a measured one from the Crystallography Open Database"}, "values": {"mean_charges_e": {"Gd": 1.51, "Zn": 0.02, "Ge": -1.06}, "charges_of_unlike_sites_e": {"Zn1": -0.09, "Zn2": 0.13}, "mean_basin_volumes_Å3": {"Gd": 18.5, "Zn": 15.6, "Ge": 22.4}}, "ground_state": {"method": "r²SCAN", "program": "our DFT code", "energy_above_hull_meV_per_atom": 0, "magnetic_order": "antiferromagnetic"}, "run_times": {"this_property": ["Our DFT code, r²SCAN single point with Bader charges (22 atoms, 294 k-points, spin-polarised): 73 s on 16 vCPUs (AMD EPYC)."]}}